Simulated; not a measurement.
{"formula": "Bi2SiO5", "space_group": "Cmc2_1", "property": "band gap under pressure", "method": {"name": "r²SCAN, from cells of slightly less and more volume with the shape and atoms relaxed, at 0 K", "program": "dft", "known_error": "In our tests of r²SCAN on nine mostly stiff crystals without moments, the gap's dE/d ln V was on average 1.0 eV from the measured one and its dE/dP 7 meV per GPa, though a soft crystal's error per GPa can be many times that."}, "notes": ["The slopes leave out spin–orbit coupling, which can change them.", "The remaining notes are on the crystal's structure and ground state.", "With spin–orbit coupling a gap in r²SCAN is usually too narrow, so it needn't be nearer the real one than the gap without."], "structure": {"cell": {"a": 15.232, "b": 5.491, "c": 5.341}, "sites": [["Bi", "8b", 0.1654, 0.2186, 0], ["Si", "4a", 0, 0.3224, 0.4383], ["O", "4a", 0, 0.4777, 0.7037], ["O", "8b", 0.0909, 0.1742, 0.418], ["O", "8b", 0.2512, 0.4865, 0.2249]], "relaxed_in": "r²SCAN", "starting_structure": "a calculated one from the Materials Project"}, "values": {"gap_slope_with_pressure_meV_per_GPa": 16.8, "gap_slope_with_log_volume_eV": -1.26, "least_direct_gap_slope_with_log_volume_eV": -1.26, "hydrostatic_bulk_modulus_GPa": 74.8}, "measured": ["Measured on Bi2SiO5 (monoclinic ferroelectric, Cc): bulk modulus 69 GPa (300 K, high-pressure synchrotron powder XRD)."], "ground_state": {"method": "r²SCAN", "program": "dft", "energy_above_hull_meV_per_atom": 11, "band_gap_eV": 3.31, "band_gap_with_spin_orbit_eV": 2.96, "magnetic_order": "none"}, "notes_on_the_results": {"notes": ["With 2% less and more volume (steps of 0.02 in ln V), and the shape and atoms relaxed, the pressure changes by +1.64 and −1.36 GPa, which is a bulk modulus of 74.8 GPa. Each 1% of volume changes a by 0.38%, b by 0.28% and c by 0.35%.", "The r²SCAN gap changes by +28 meV when squeezed and by −22 meV when stretched, so dE/d ln V is −1.26 eV and dE/dP is 16.8 meV per GPa.", "The gap stays direct, so the least direct gap has nearly the same slope.", "The remaining notes are on the crystal's structure and ground state.", "Without spin–orbit coupling, a wide gap in r²SCAN of an oxide of Bi is typically within about 10% of the measured edge of absorption."]}, "run_times": {"this_property": ["r²SCAN relaxation in a fixed cell, 8 runs (16 atoms, 200 k-points): from 13 s (3 steps) to 86 s (8 steps) on 16 vCPUs, summing to 5.2 min.", "r²SCAN single point with band energies, 3 runs (16 atoms, bands at 47 k-points): from 16 s (36 k-points) to 18 s (48 k-points) on 4 vCPUs (AMD EPYC), summing to 50 s.", "Together these used 87 vCPU-minutes."]}}